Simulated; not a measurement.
{"series": "Capture at the levels of Ti_Hf–H_i in monoclinic HfO₂", "what_changes": "the charge", "about": "These values are gathered from the members' own records, and the series may have further members that aren't given here. A pair of members is compared in the methods that have both. The methods disagree on it if two put it in opposite orders, each by more than any stated margin, and it's otherwise too close to tell if one is within that margin. Signs are counted likewise. A percentage is null where the mean size is within the margin. Agreement between methods doesn't show that they're right.", "quantities": [{"quantity": "the level above the valence band, in eV", "methods_and_checks": ["DFT, in supercells of 120 to 224 sites, with the screened hybrid HSE06, r²SCAN with 1/ε∞ of exact exchange (DD-r²SCAN), the middle-range hybrid HISS and plain r²SCAN. Each has its own band edges and its own curves, along the line between the two charges' minima. A small v is a vacancy. HSE06's levels passed their lab check, missing 55 measured ones, mostly in Si, Ge and GaN, by 0.13 eV on average (10% of the gap), while HISS's and r²SCAN's failed it. HSE06's differences within a host missed by 0.14 eV, nearly their own mean size, its only three in oxides were about 0.4 eV too shallow, and no gate oxide or silicon nitride was checked."], "members": [{"member": "(+1/0)", "note": "Its own record has further notes.", "HSE06": 3.3, "DD-r²SCAN": 3.6, "HISS": 3.45, "r²SCAN": 2.88}, {"member": "(-2/-3)", "note": "Its own record has further notes. It's outside the gap in r²SCAN.", "HSE06": 5.51, "DD-r²SCAN": 5.86, "HISS": 6.06, "r²SCAN": 4.64}], "agreement": {"margin": 0.03, "all methods": {"on_each_member's_sign": {"disagree": 0}, "on_each_pair's_order": {"disagree": 0}}, "DD-r²SCAN against HSE06": {"on_each_member's_sign": {"disagree": 0}, "on_each_pair's_order": {"disagree": 0}, "mean_difference": 0.325, "mean_absolute_difference_as_percent_of_the_mean_size": 7.4, "mean_absolute_difference_in_changes_between_members_as_percent_of_their_mean_size": 2.3}, "HISS against HSE06": {"on_each_member's_sign": {"disagree": 0}, "on_each_pair's_order": {"disagree": 0}, "mean_difference": 0.35, "mean_absolute_difference_as_percent_of_the_mean_size": 7.9, "mean_absolute_difference_in_changes_between_members_as_percent_of_their_mean_size": 18.1}, "r²SCAN against HSE06": {"on_each_member's_sign": {"disagree": 0}, "on_each_pair's_order": {"disagree": 0}, "mean_difference": -0.645, "mean_absolute_difference_as_percent_of_the_mean_size": 14.6, "mean_absolute_difference_in_changes_between_members_as_percent_of_their_mean_size": 20.4}}}, {"quantity": "the mean of the two charges' relaxation energies, in eV", "methods_and_checks": ["DFT, in supercells of 120 to 224 sites, with the screened hybrid HSE06, r²SCAN with 1/ε∞ of exact exchange (DD-r²SCAN), the middle-range hybrid HISS and plain r²SCAN. Each has its own band edges and its own curves, along the line between the two charges' minima. A small v is a vacancy. These missed their lab check: 20 in HSE06, mostly in GaN, were too large by 0.17 eV on average (53% of their mean), as an offset and not a factor, though changes within a host were good to 28%."], "members": [{"member": "(+1/0)", "note": "Its own record has further notes.", "HSE06": 1.04, "DD-r²SCAN": 1.08, "HISS": 1.14, "r²SCAN": 0.92}, {"member": "(-2/-3)", "note": "Its own record has further notes. HSE06's and r²SCAN's rest on an extended curve.", "HSE06": 0.96, "DD-r²SCAN": 1.02, "HISS": 1.09, "r²SCAN": 0.76}], "agreement": {"margin": 0.03, "all methods": {"on_each_member's_sign": {"disagree": 0}, "on_each_pair's_order": {"disagree": 0}}, "DD-r²SCAN against HSE06": {"on_each_member's_sign": {"disagree": 0}, "on_each_pair's_order": {"disagree": 0}, "mean_difference": 0.05, "mean_absolute_difference_as_percent_of_the_mean_size": 5.0, "mean_absolute_difference_in_changes_between_members_as_percent_of_their_mean_size": 25.0}, "HISS against HSE06": {"on_each_member's_sign": {"disagree": 0}, "on_each_pair's_order": {"disagree": 0}, "mean_difference": 0.115, "mean_absolute_difference_as_percent_of_the_mean_size": 11.5, "mean_absolute_difference_in_changes_between_members_as_percent_of_their_mean_size": 37.5}, "r²SCAN against HSE06": {"on_each_member's_sign": {"disagree": 0}, "on_each_pair's_order": {"disagree": 0}, "mean_difference": -0.16, "mean_absolute_difference_as_percent_of_the_mean_size": 16.0, "mean_absolute_difference_in_changes_between_members_as_percent_of_their_mean_size": 100.0}}}, {"quantity": "the classical barrier to capturing an electron, in eV, where the level is in the gap and the curves give one under 2.5", "methods_and_checks": ["DFT, in supercells of 120 to 224 sites, with the screened hybrid HSE06, r²SCAN with 1/ε∞ of exact exchange (DD-r²SCAN), the middle-range hybrid HISS and plain r²SCAN. Each has its own band edges and its own curves, along the line between the two charges' minima. A small v is a vacancy. These missed their lab check: half of 16 in HSE06 were 0.12 to 2.3 eV where the measured activation energy is under 0.09, so a high one doesn't show that the real capture is slow."], "members": [{"member": "(+1/0)", "note": "Its own record has further notes."}, {"member": "(-2/-3)", "note": "Its own record has further notes.", "DD-r²SCAN": 0.02, "HISS": 0.08}]}]}